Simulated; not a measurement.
{"formula": "K6WP4", "space_group": "P6_3mc", "property": "spin–orbit splittings at the band edges", "method": {"name": "r²SCAN with spin–orbit coupling", "program": "dft", "known_error": "In our tests on 11 semiconductors with no atom heavier than tellurium, r²SCAN's split-off energies were typically 5% under the measured ones (in Carrier and Wei, arXiv:cond-mat/0403409), while its gaps are usually too narrow, and its spin splittings have had only one test against measurement (Sakano et al., arXiv:1205.3005)."}, "notes": ["The bands, and so the gap, were made self-consistent with spin–orbit coupling, with no atom moved.", "The remaining notes are on the crystal's structure and ground state.", "The gap in r²SCAN+rVV10 is typically 20 to 30% too narrow, by our tests."], "structure": {"cell": {"a": 9.984, "c": 7.904}, "sites": [["K", "6c", 0.1459, 0.8541, 0], ["K", "6c", 0.468, 0.532, 0.3154], ["W", "2b", "1/3", "2/3", 0.7069], ["P", "2b", "1/3", "2/3", 0.9982], ["P", "6c", 0.2058, 0.7942, 0.6139]], "relaxed_in": "r²SCAN+rVV10", "starting_structure": "a calculated one from the Alexandria database"}, "values": {"r²SCAN_gap_without_the_coupling_eV": 1.25, "r²SCAN_gap_with_the_coupling_eV": 1.24, "valence_top_at": "Γ", "conduction_bottom_at": "K", "valence_spin_splitting_meV": 0, "valence_spin_splitting_coefficient_α_eV_Å": "under 0.05", "conduction_spin_splitting_meV": 0}, "ground_state": {"method": "r²SCAN+rVV10", "program": "dft", "energy_above_hull_meV_per_atom": 0, "magnetic_order": "none"}, "notes_on_the_results": {"notes": ["Without the coupling, neither edge is a threefold level that lies clear of the other bands, so no split-off energy is given.", "Spins at the valence edge: the band's two branches lie within 1 meV of each other. Near Γ they have no splitting that is linear in k, or one with a coefficient under 0.05 eV Å. The fit gives about 0.020, which is too small to be resolved here.", "Spins at the conduction edge: the band's two branches lie within 1 meV of each other. The edge is a valley away from the k-points at which time reversal makes them meet, so it has no linear coefficient."]}, "run_times": {"this_property": ["r²SCAN single point, 2 runs (22 atoms): 28 s (3×3×3 k-mesh) and 44 s (80 k-points) on 4 vCPUs (Intel Xeon).", "r²SCAN single point with band energies, 2 runs (22 atoms, 3×3×3 k-mesh): 15 s (bands at 18 k-points) and 23 s (bands at 41 k-points) on 16 vCPUs (Intel Xeon).", "r²SCAN+SOC single point with band energies (22 atoms, 3×3×3 k-mesh, with a search for the band edges over many further k-points): 55 s on 16 vCPUs (AMD EPYC).", "Together these used 30 vCPU-minutes."]}}